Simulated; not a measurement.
{"formula": "GaAlSb2", "space_group": "R3m", "property": "point defect", "of": {"defect": "Si on Al's site"}, "method": {"name": "DD-RSH-CAM supercell at one k-point, with the atoms held where r²SCAN+rVV10 left them after a search in PBEsol, and corrected for its size", "program": "VASP 6.6.1, with our DFT code for the band gap and the permittivities, and pydefect 0.10.1 for the correction", "known_error": "Seventeen donors' levels were 0.19 eV from measured ones on average, but the six deeper than 0.1 eV were 0.4 off and the worst 1.7."}, "notes": ["Charges from +1 to −3 were calculated, in a supercell of 48 atoms whose images lie 11.5 Å apart. There, at one mean-value k-point, away from Γ, VASP relaxed 17 defect structures with PBEsol, and then, with r²SCAN+rVV10, the best at each charge that the defect held. A relaxation stops, often at its first step in the second functional, once it is predicted to gain under 4 meV more in the first or 8 meV in the second, and that gain is counted. One that runs out of steps may have up to 50 meV left. The size correction (after Kumagai and Oba) uses a static permittivity of 13.6 to 13.8 by axis.", "Only the nearest neighbours are listed, so longer bonds may be left out.", "A shallow level's depth isn't the hybrid's own, since the model takes its mass and permittivity from the study in r²SCAN.", "The remaining notes are on the crystal's structure and ground state.", "Without spin–orbit coupling, a narrow gap in r²SCAN+rVV10 of a compound of Sb, Te, Hg or Tl can be too wide as well as too narrow.", "With spin–orbit coupling a gap in r²SCAN+rVV10 is usually too narrow, so it needn't be nearer the real one than the gap without."], "values": {"host_band_gap_eV": 1.16, "stable_charges": [1, 0], "transition_levels": [{"charges": "+1/0", "above_valence_band_eV": 1.16, "below_conduction_band_eV": 0.0, "kind": "shallow donor"}]}, "structure": {"cell": {"a": 4.338, "c": 21.234}, "sites": [["Ga", "3a", 0, 0, 0], ["Al", "3a", 0, 0, 0.4997], ["Sb", "3a", 0, 0, 0.1246], ["Sb", "3a", 0, 0, 0.6253]], "relaxed_in": "r²SCAN+rVV10", "starting_structure": "a calculated one from the Materials Project"}, "ground_state": {"method": "r²SCAN+rVV10", "program": "our DFT code", "energy_above_hull_meV_per_atom": 3, "magnetic_order": "none"}, "notes_on_the_results": {"notes": ["VASP then ran DD-RSH-CAM on two of the defect's structures and on the perfect cell, with the atoms held. Those are the states that were stable in r²SCAN or might become so, and the hybrid hasn't tested any other charge. The valence-band top is the perfect cell's highest level, moved by r²SCAN's step from its k-point to the true top, and the gap of 1.2 eV is DD-RSH-CAM's by our DFT code. These values leave out spin–orbit coupling, which narrows the ground state's gap by 0.21 eV. DD-RSH-CAM's share of exact exchange falls from 100% at short range to 8% at long range, which is the inverse of the crystal's electronic permittivity, and is half way between at 0.4 Å.", "As the Fermi level rises through the gap, the defect's charge goes from +1 to 0. (+1/0) is shallow: no deeper state of its electron was found, and a hydrogen-like model with a calculated band mass of 0.09 free-electron masses binds it by under 0.01 eV. No negative state was found to be stable in the gap.", "Counting from the valence-band top, the study from r²SCAN+rVV10's energies, in HSE06's gap of 1.0 eV, has (+1/0) shallow, under 0.01 eV from the conduction-band bottom by a hydrogen-like model.", "At a charge of +1, it has 4 Sb at 2.62 Å, where Al had 4 Sb at 2.66 Å."]}, "run_times": {"this_property": ["Our DFT code, r²SCAN DFPT permittivity and Born charges with their ground state (4 atoms, 392 k-points, further k-points of its own for the field's response): 36 s on 16 vCPUs (AMD EPYC).", "Our DFT code, RPA@r²SCAN dielectric matrix at one q-point with its ground state (4 atoms, 4 k-points, 1,035 empty bands, 150 eV screening cutoff): 5 s on 16 vCPUs (AMD EPYC).", "Our DFT code, DD-RSH-CAM single point (4 atoms, 108 k-points): 10 s on 16 vCPUs (AMD EPYC).", "Our DFT code, DD-RSH-CAM's screened stand-in single point with band energies (4 atoms, 108 k-points, bands at 1 k-point): 23 s on 16 vCPUs (Intel Xeon).", "Our DFT code, r²SCAN single point, 2 runs (4 atoms): 5 s (108 k-points) and 8 s (392 k-points) on 4 vCPUs (AMD EPYC).", "Our DFT code, r²SCAN single point with band energies, 4 runs (4 atoms, 196 k-points): from 6 s (bands at 4 k-points) to 12 s (bands at 98 k-points) on 4 vCPUs, summing to 32 s.", "Our DFT code, HSE06 single point with band energies (4 atoms, 108 k-points, bands at 1 k-point): 20 s on 16 vCPUs (AMD EPYC).", "Our DFT code, r²SCAN DFPT Γ-point phonons, permittivity and Born charges with their ground state (4 atoms, 392 k-points, further k-points of its own for the field's response): 2.6 min on 4 vCPUs (Intel Xeon 6975P-C).", "pydefect, finite-size charge corrections, 19 runs: 2 to 3 s each on 4 vCPUs, summing to 39 s.", "Its runs, timed or not, include those on the perfect crystal, and the semilocal search for the defect's structures."]}}